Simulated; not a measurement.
{"series": "Binding of F⁻, to give M(V) with 6 × fluoride, at a net charge of −1", "what_changes": "the element M", "about": "These values are gathered from the members' own records, and the series may have further members that aren't given here. A pair of members is compared in the methods that have both. The methods disagree on it if two put it in opposite orders, each by more than any stated margin, and it's otherwise too close to tell if one is within that margin. Signs are counted likewise. A percentage is null where the mean size is within the margin. Agreement between methods doesn't show that they're right.", "quantities": [{"quantity": "log₁₀ K of binding, with no outer waters", "methods_and_checks": ["Single points in def2-TZVPD and SMD water, with any CCSD(T) in a local approximation (DLPNO) and near its basis limit, on B3LYP-D4's structures and vibrations of the lowest forms that a learned potential proposed, at 25 °C. Each species' form was chosen by ωB97M-V, allowing for outer waters, and so needn't be its lowest without them, or in another method. Against 553 binding constants that were measured, or follow from measured constants, ωB97M-V's values with no outer waters were 9.3 powers of ten off on average (185% of their mean size), with a mean error of +9.3. The other methods' average misses were: PBE0-D3(BJ) 10.0, r²SCAN-D4 10.1, LC-ωPBE-D3(BJ) 10.4, CCSD(T) 9.1 (on 188). Between like-charged cases that differ only in the ion or the ligand, the 2741 changes were off by 121% of their measured mean size, and 93% of the 1754 of a power of ten or more had the right sign. Within one oxidation state, the 2708 changes were off by 120% of their measured mean size, and 93% of the 1736 of a power of ten or more had the right sign. The check of ωB97M-V, whose marks were 2 powers of ten, 50% and 85%, was missed.", {"for": ["V", "Nb", "Ta"], "about": "The local approximation can err more for a metal's oxo ions than for other species. On seven such reactions it was within 0.04 eV of canonical CCSD(T) for four, and off by 1.0, 2.2 and 2.3 powers of ten for the rest, the last being for HMnO₄'s pKa with no outer waters, which it puts at −2.0 against the canonical −4.3 (about 50% off)."}], "members": [{"member": "V", "note": "[VF₅(H₂O)] + F⁻ ⇌ [VF₆]⁻ + H₂O. Its record lists a doubt.", "ωB97M-V": 23.6, "PBE0-D3(BJ)": 24.2, "r²SCAN-D4": 25.4, "LC-ωPBE-D3(BJ)": 22.8, "CCSD(T)": 23.9}, {"member": "Nb", "note": "[NbF₅(H₂O)₂] + F⁻ ⇌ [NbF₆]⁻ + 2 H₂O.", "ωB97M-V": 26.6, "PBE0-D3(BJ)": 27.7, "r²SCAN-D4": 27.1, "LC-ωPBE-D3(BJ)": 27.4, "CCSD(T)": 28.2}, {"member": "Mo", "note": "[MoF₅(H₂O)] + F⁻ ⇌ [MoF₆]⁻ + H₂O.", "ωB97M-V": 24.3, "PBE0-D3(BJ)": 24.4, "r²SCAN-D4": 25.6, "LC-ωPBE-D3(BJ)": 23.6}, {"member": "Sb", "note": "[SbF₅(H₂O)] + F⁻ ⇌ [SbF₆]⁻ + H₂O.", "ωB97M-V": 28.0, "PBE0-D3(BJ)": 28.0, "r²SCAN-D4": 28.9, "LC-ωPBE-D3(BJ)": 27.4, "CCSD(T)": 29.9}, {"member": "Ta", "note": "[TaF₅(H₂O)₂] + F⁻ ⇌ [TaF₆]⁻ + 2 H₂O.", "ωB97M-V": 29.8, "PBE0-D3(BJ)": 30.7, "r²SCAN-D4": 30.1, "LC-ωPBE-D3(BJ)": 30.7, "CCSD(T)": 32.1}, {"member": "W", "note": "[WF₅(H₂O)] + F⁻ ⇌ [WF₆]⁻ + H₂O. Its record lists a doubt.", "ωB97M-V": 24.1, "PBE0-D3(BJ)": 24.3, "r²SCAN-D4": 25.4, "LC-ωPBE-D3(BJ)": 23.3}], "agreement": {"margin": 0.5, "all methods": {"on_each_member's_sign": {"agree": 6, "disagree": 0}, "on_each_pair's_order": {"agree": 11, "disagree": 0, "too_close_to_tell": 4}}, "PBE0-D3(BJ) against ωB97M-V": {"on_each_member's_sign": {"agree": 6, "disagree": 0}, "on_each_pair's_order": {"agree": 11, "disagree": 0, "too_close_to_tell": 4}, "mean_difference": 0.483, "mean_absolute_difference_as_percent_of_the_mean_size": 1.9, "mean_absolute_difference_in_changes_between_members_as_percent_of_their_mean_size": 18.4}, "r²SCAN-D4 against ωB97M-V": {"on_each_member's_sign": {"agree": 6, "disagree": 0}, "on_each_pair's_order": {"agree": 12, "disagree": 0, "too_close_to_tell": 3}, "mean_difference": 1.02, "mean_absolute_difference_as_percent_of_the_mean_size": 3.9, "mean_absolute_difference_in_changes_between_members_as_percent_of_their_mean_size": 22.9}, "LC-ωPBE-D3(BJ) against ωB97M-V": {"on_each_member's_sign": {"agree": 6, "disagree": 0}, "on_each_pair's_order": {"agree": 12, "disagree": 0, "too_close_to_tell": 3}, "mean_difference": -0.2, "mean_absolute_difference_as_percent_of_the_mean_size": 2.9, "mean_absolute_difference_in_changes_between_members_as_percent_of_their_mean_size": 29.8}, "CCSD(T) against ωB97M-V": {"on_each_member's_sign": {"agree": 4, "disagree": 0}, "on_each_pair's_order": {"agree": 6, "disagree": 0}, "mean_difference": 1.52, "mean_absolute_difference_as_percent_of_the_mean_size": 5.6, "mean_absolute_difference_in_changes_between_members_as_percent_of_their_mean_size": 31.5}}}, {"quantity": "the product's shortest bond from the centre to that ligand, in Å", "methods_and_checks": ["B3LYP-D4 in C-PCM water, with no outer waters. Each species' form was chosen by ωB97M-V, allowing for outer waters, and so needn't be its lowest without them, or in another method."], "members": [{"member": "V", "note": "In [VF₆]⁻.", "B3LYP-D4": 1.785}, {"member": "Nb", "note": "In [NbF₆]⁻.", "B3LYP-D4": 1.914}, {"member": "Mo", "note": "In [MoF₆]⁻.", "B3LYP-D4": 1.885}, {"member": "Sb", "note": "In [SbF₆]⁻.", "B3LYP-D4": 1.931}, {"member": "Ta", "note": "In [TaF₆]⁻.", "B3LYP-D4": 1.926}, {"member": "W", "note": "In [WF₆]⁻.", "B3LYP-D4": 1.901}]}, {"quantity": "log₁₀ K of binding, with 12 outer waters", "methods_and_checks": ["Single points in def2-TZVPD and SMD water, with any CCSD(T) in a local approximation (DLPNO) and near its basis limit, on B3LYP-D4's structures and vibrations of the lowest forms that a learned potential proposed, at 25 °C. Any CCSD(T) has ωB97M-V's outer waters. All methods share their arrangements, which scatter by about 6 kJ/mol a solute, so small differences between members may be chance. Against 553 binding constants that were measured, or follow from measured constants, ωB97M-V's values with 12 outer waters were 2.5 powers of ten off on average (50% of their mean size), with a mean error of +1.8. The other methods' average misses were: PBE0-D3(BJ) 3.3, r²SCAN-D4 2.9, CCSD(T) 2.5 (on 131). Between like-charged cases that differ only in the ion or the ligand, the 2741 changes were off by 67% of their measured mean size, and 92% of the 1754 of a power of ten or more had the right sign. Within one oxidation state, the 2708 changes were off by 67% of their measured mean size, and 92% of the 1736 of a power of ten or more had the right sign. The check of ωB97M-V, whose marks were 2 powers of ten, 50% and 85%, was missed.", {"for": ["Ta"], "about": "The local approximation can err more for a metal's oxo ions than for other species. On seven such reactions it was within 0.04 eV of canonical CCSD(T) for four, and off by 1.0, 2.2 and 2.3 powers of ten for the rest, the last being for HMnO₄'s pKa with no outer waters, which it puts at −2.0 against the canonical −4.3 (about 50% off)."}], "members": [{"member": "Nb", "note": "[NbF₅(H₂O)₂] + F⁻ ⇌ [NbF₆(H₂O)]⁻ + H₂O.", "ωB97M-V": 5.2, "PBE0-D3(BJ)": 4.1, "r²SCAN-D4": 4.0}, {"member": "Mo", "note": "[MoF₅(H₂O)] + F⁻ ⇌ [MoF₆]⁻ + H₂O.", "ωB97M-V": 2.7, "PBE0-D3(BJ)": 0.4, "r²SCAN-D4": -0.4}, {"member": "Ta", "note": "[TaF₅(H₂O)₂] + F⁻ ⇌ [TaF₆]⁻ + 2 H₂O.", "ωB97M-V": 5.5, "PBE0-D3(BJ)": 6.4, "r²SCAN-D4": 3.7, "CCSD(T)": 7.7}, {"member": "W", "note": "[WF₅(H₂O)] + F⁻ ⇌ [WF₆]⁻ + H₂O. Its record lists a doubt.", "ωB97M-V": 3.1, "PBE0-D3(BJ)": 1.0, "r²SCAN-D4": 0.3}], "agreement": {"margin": 0.5, "all methods": {"on_each_member's_sign": {"agree": 2, "disagree": 0, "too_close_to_tell": 2}, "on_each_pair's_order": {"agree": 4, "disagree": 0, "too_close_to_tell": 2}}, "PBE0-D3(BJ) against ωB97M-V": {"on_each_member's_sign": {"agree": 3, "disagree": 0, "too_close_to_tell": 1}, "on_each_pair's_order": {"agree": 4, "disagree": 0, "too_close_to_tell": 2}, "mean_difference": -1.15, "mean_absolute_difference_as_percent_of_the_mean_size": 38.8, "mean_absolute_difference_in_changes_between_members_as_percent_of_their_mean_size": 101.0}, "r²SCAN-D4 against ωB97M-V": {"on_each_member's_sign": {"agree": 2, "disagree": 0, "too_close_to_tell": 2}, "on_each_pair's_order": {"agree": 4, "disagree": 0, "too_close_to_tell": 2}, "mean_difference": -2.23, "mean_absolute_difference_as_percent_of_the_mean_size": 53.9, "mean_absolute_difference_in_changes_between_members_as_percent_of_their_mean_size": 63.8}}}]}